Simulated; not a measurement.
{"material": "amorphous SiO₂/largely crystalline HfO₂ with an oxide layer of Pr, at 3.6×10¹⁴ cations/cm²", "family": "thinner and thicker dipole layers between amorphous silica and largely crystalline hafnia", "design": {"dopant": "Pr", "codopant": null, "share": 50, "cations": 4}, "added_cations_1e14_per_cm2": {"Pr": 3.63}, "method": "Learned potentials made this structure. NEP89 quenched the two films, and PET-MAD relaxed them, and then, with every mass set to 25 u, melted the middle of the stack at 5000 K, held it at 3200 K for 4.5 ps, cooled it to 1400 K in 9 ps and then to 100 K, and relaxed it. r²SCAN in our DFT code at 500 eV (PAW, Γ point, dipole correction) then relaxed it for up to 12 steps, towards 0.12 eV/Å. Atoms tagged 0 stayed where the potentials put them, and those tagged 2 moved as one body. The undoped stacks' and crystalline oxides' values were calculated beforehand in our DFT code, with the same PAW files. A threshold shift is the vacuum step of a blank, which is the same stack with a layer of HfO₂, less this stack's. The learned potential is poor for open 4f shells, so it melted La in place of Pr, and only the DFT relaxation tells the two apart. There Pr is trivalent, with its 4f electrons held in the core, so their levels are left out of the gap. The blank's layer has as many cations as this one. What HSE06 adds to the blank is taken from a blank with eight. No cell was tested for whether bonds still join the silica to the hafnia.", "check_against_measurements": "At this dose the method failed its check. With La, Al and Y, mean shifts from the blank were 0.165 V off, where predicting no shift gives 0.166, though the three came out in the measured order. From the stack with no layer, which wasn't the check's zero, they were 0.05 V off. The measured values were interpolated or scaled from other doses, and the other elements and quantities are unchecked at this one. No measured shift was compared for Pr.", "limits": "There is no silicon channel, gate metal or fixed charge, and the layer was put at the interface by hand. The potentials have no explicit long-range electrostatics. PET-MAD's energies favour large dipoles more than r²SCAN's do, so it probably exaggerates differences between layers. The slab's free faces can set its gap. The melt's height is fixed by an assumed volume for each oxide, which the added thickness mostly repeats.", "note": "This is one small glass. Its step scatters from glass to glass by 0.6 to 1.2 V, depending on the layer, so only the mean of many is a prediction. A state's shares are as our DFT code divides it among the atoms, and another division would give other shares.", "caution": "Some of these results are doubtful; see the notes after them.", "zero_of_the_shifts": "The blank only adds HfO₂ to HfO₂, which should shift nothing, yet its vacuum step lies 0.21 ± 0.05 V from that of the stack with no layer, for an unknown cause. So the zero of these shifts is unsure by about that much, and those from the blank were mostly more negative than the measured ones.", "threshold_shift_of_all_cells_V": {"mean": -0.309, "standard_error": 0.072, "cells": 127, "mean_from_the_stack_with_no_layer": -0.095}, "r2SCAN": {"vacuum_step_hafnia_less_silica_eV": -0.696, "slab_gap_eV": 4.557, "highest_filled_state_shares": {"Si": 0.0, "O": 0.95, "Hf": 0.05, "Pr": 0.0}, "lowest_empty_state_shares": {"Si": 0.0, "O": 0.4, "Hf": 0.6, "Pr": 0.01}, "threshold_shift_V": -0.625, "largest_force_left_eV_per_angstrom": 0.112, "dopants": {"Pr": {"effective_coordination_number": 5.5, "oxygen_bond_angstrom": 2.45, "share_of_its_oxygens_on_Si": 0.62, "share_of_its_oxygens_on_Hf": 0.44}}, "Si_O_Si_bridges": 42, "oxygens_on_one_Si": 12, "O_O_bonds": 0}, "structure_from_the_learned_potentials": {"cell_angstrom": [10.5, 10.5, 28.0], "elements": "Si Si O O O O Si Si O Si Si Si O O Si O O O O O Si Si Si O Si Si O O Si Si O Si O O O O O Si Si O O O O O O O O O O O Si O Si O O O Si O O O Si O O O O O O O O Si Si O O O O O Hf Hf Hf O O O Hf O O O O O Hf O Hf O Hf O O O O Hf O O Hf O Hf Hf Hf O O Hf Hf O Hf O O O O O Hf O O O O O Hf Hf Hf O Hf O Hf O O O O O O Hf O O O O O Hf O Hf Pr O O Pr O Pr Pr O O O", "tags": "1110111010001000001010101001111100010000111001100100101001011110011001011121111112121222212121211222122211121122221211122121211222111122222211211111111111", "positions_angstrom": [[1.872, 10.444, 12.307], [7.894, 1.244, 9.082], [2.376, 5.786, 9.556], [2.651, 1.291, 7.165], [10.293, 9.568, 15.016], [8.308, 7.801, 12.517], [0.648, 8.483, 14.233], [8.625, 1.405, 6.055], [7.585, 7.968, 10.065], [2.862, 2.906, 7.095], [1.826, 6.92, 8.448], [10.411, 3.842, 6.006], [9.151, 9.578, 18.396], [6.499, 3.457, 7.329], [7.624, 4.631, 7.373], [4.256, 3.054, 6.174], [7.015, 5.874, 6.549], [8.949, 10.359, 5.633], [9.963, 6.738, 10.751], [7.37, 8.236, 5.507], [8.929, 7.921, 10.997], [3.783, 0.12, 7.202], [3.574, 4.548, 9.793], [3.461, 9.398, 6.171], [3.235, 7.133, 14.575], [7.291, 8.768, 8.713], [8.755, 1.414, 7.698], [10.365, 7.078, 13.903], [10.334, 0.286, 10.476], [6.771, 4.055, 9.901], [7.832, 6.687, 14.94], [7.55, 4.086, 13.034], [2.096, 7.242, 5.302], [6.136, 8.044, 7.823], [7.091, 1.838, 5.569], [8.819, 5.187, 13.116], [9.135, 4.276, 6.918], [0.604, 6.722, 5.789], [6.324, 7.329, 6.36], [3.176, 3.6, 8.554], [0.618, 0.849, 11.797], [4.109, 8.955, 17.689], [9.107, 1.264, 10.16], [7.843, 4.937, 8.936], [9.776, 2.42, 5.423], [8.26, 2.814, 13.787], [1.68, 8.282, 9.294], [1.421, 3.504, 6.588], [3.222, 7.095, 7.625], [7.2, 4.117, 11.447], [3.409, 7.758, 6.147], [8.639, 8.682, 7.754], [8.742, 6.736, 13.652], [4.869, 7.239, 5.638], [2.817, 9.979, 11.071], [10.0, 7.893, 5.524], [8.78, 8.806, 6.106], [1.03, 0.206, 9.339], [7.026, 10.352, 8.961], [6.899, 2.438, 9.554], [3.37, 1.199, 14.791], [6.183, 4.337, 13.85], [3.173, 4.161, 11.296], [5.224, 0.85, 6.978], [3.758, 9.966, 8.663], [1.288, 4.15, 13.494], [5.229, 4.654, 9.725], [0.204, 5.249, 5.169], [0.657, 6.54, 7.407], [2.359, 9.749, 9.535], [5.748, 2.313, 6.457], [9.683, 9.349, 10.781], [5.851, 0.624, 16.853], [5.938, 2.519, 19.067], [7.91, 2.508, 22.826], [6.196, 9.524, 19.243], [7.835, 6.084, 16.861], [2.154, 2.402, 17.527], [5.325, 7.713, 18.74], [8.845, 1.08, 16.665], [1.212, 9.059, 12.828], [2.66, 6.012, 22.82], [10.264, 7.745, 18.609], [10.351, 2.51, 22.769], [1.002, 5.881, 19.133], [7.912, 6.006, 22.821], [2.653, 9.511, 22.823], [10.305, 7.763, 20.812], [9.056, 7.759, 22.399], [1.156, 9.472, 19.15], [6.469, 9.507, 21.298], [3.47, 10.36, 15.682], [9.057, 0.756, 22.401], [9.275, 7.663, 16.825], [7.582, 4.254, 21.009], [1.48, 7.67, 17.413], [0.916, 0.735, 17.151], [3.803, 0.758, 22.399], [5.056, 0.757, 20.814], [7.585, 0.755, 21.013], [5.426, 9.252, 15.902], [5.056, 7.756, 20.812], [3.804, 7.76, 22.396], [3.806, 4.259, 22.4], [9.901, 0.957, 18.59], [6.408, 6.027, 19.189], [0.946, 2.521, 19.139], [1.22, 6.012, 21.293], [8.734, 9.606, 16.26], [6.288, 4.588, 16.957], [6.47, 6.006, 21.298], [7.584, 7.759, 21.011], [5.056, 4.258, 20.816], [10.307, 0.758, 20.813], [3.938, 6.211, 18.57], [10.352, 6.011, 22.766], [2.327, 5.754, 17.51], [3.163, 5.872, 15.633], [3.259, 0.877, 18.281], [2.334, 7.763, 21.004], [2.335, 0.762, 21.007], [3.499, 3.855, 17.81], [6.469, 2.504, 21.299], [5.243, 4.418, 18.631], [1.217, 9.512, 21.293], [8.888, 2.638, 18.828], [5.189, 0.689, 18.688], [10.348, 9.512, 22.768], [1.22, 2.511, 21.295], [2.658, 2.511, 22.824], [8.986, 6.029, 18.659], [7.163, 9.683, 15.108], [6.399, 7.779, 17.031], [3.02, 6.457, 13.131], [5.094, 9.507, 22.766], [9.057, 4.256, 22.396], [5.1, 2.507, 22.772], [5.102, 6.011, 22.772], [7.905, 9.508, 22.831], [2.334, 4.261, 21.009], [0.986, 4.154, 17.072], [9.972, 4.267, 18.584], [10.306, 4.257, 20.81], [2.211, 9.623, 17.409], [6.902, 2.514, 15.805], [2.019, 8.148, 15.021], [2.344, 2.311, 15.448], [3.803, 4.136, 13.626], [8.952, 4.396, 16.54], [1.158, 5.733, 11.864], [10.403, 3.251, 14.861], [2.72, 0.81, 13.343], [4.6, 7.956, 14.667], [4.738, 2.014, 14.558]]}, "structure_after_r2SCAN": {"cell_angstrom": [10.5, 10.5, 28.0], "elements": "Si Si O O O O Si Si O Si Si Si O O Si O O O O O Si Si Si O Si Si O O Si Si O Si O O O O O Si Si O O O O O O O O O O O Si O Si O O O Si O O O Si O O O O O O O O Si Si O O O O O Hf Hf Hf O O O Hf O O O O O Hf O Hf O Hf O O O O Hf O O Hf O Hf Hf Hf O O Hf Hf O Hf O O O O O Hf O O O O O Hf Hf Hf O Hf O Hf O O O O O O Hf O O O O O Hf O Hf Pr O O Pr O Pr Pr O O O", "tags": "1110111010001000001010101001111100010000111001100100101001011110011001011121111112121222212121211222122211121122221211122121211222111122222211211111111111", "positions_angstrom": [[1.91, 10.421, 12.312], [7.912, 1.231, 9.092], [2.394, 5.783, 9.554], [2.651, 1.291, 7.165], [10.326, 9.576, 14.978], [8.334, 7.745, 12.495], [0.694, 8.476, 14.225], [8.625, 1.405, 6.055], [7.607, 7.945, 10.046], [2.862, 2.906, 7.095], [1.826, 6.92, 8.448], [10.411, 3.842, 6.006], [9.212, 9.632, 18.402], [6.499, 3.457, 7.329], [7.624, 4.631, 7.373], [4.256, 3.054, 6.174], [7.015, 5.874, 6.549], [8.949, 10.359, 5.633], [10.005, 6.712, 10.722], [7.37, 8.236, 5.507], [8.956, 7.875, 10.976], [3.783, 0.12, 7.202], [3.595, 4.543, 9.801], [3.461, 9.398, 6.171], [3.295, 7.157, 14.583], [7.291, 8.768, 8.713], [8.755, 1.414, 7.698], [10.416, 7.068, 13.887], [10.348, 0.249, 10.488], [6.803, 4.047, 9.92], [7.9, 6.73, 14.963], [7.602, 4.061, 13.054], [2.096, 7.242, 5.302], [6.136, 8.044, 7.823], [7.091, 1.838, 5.569], [8.862, 5.165, 13.166], [9.135, 4.276, 6.918], [0.604, 6.722, 5.789], [6.324, 7.329, 6.36], [3.176, 3.6, 8.554], [0.644, 0.808, 11.804], [4.198, 9.041, 17.734], [9.128, 1.237, 10.163], [7.843, 4.937, 8.936], [9.776, 2.42, 5.423], [8.325, 2.801, 13.822], [1.7, 8.274, 9.303], [1.421, 3.504, 6.588], [3.222, 7.095, 7.625], [7.283, 4.093, 11.454], [3.409, 7.758, 6.147], [8.639, 8.682, 7.754], [8.79, 6.726, 13.657], [4.869, 7.239, 5.638], [2.856, 9.978, 11.069], [10.0, 7.893, 5.524], [8.78, 8.806, 6.106], [1.039, 0.187, 9.344], [7.026, 10.352, 8.961], [6.929, 2.436, 9.553], [3.378, 1.229, 14.799], [6.235, 4.304, 13.863], [3.203, 4.183, 11.312], [5.224, 0.85, 6.978], [3.758, 9.966, 8.663], [1.344, 4.188, 13.484], [5.254, 4.631, 9.738], [0.204, 5.249, 5.169], [0.657, 6.54, 7.407], [2.372, 9.742, 9.543], [5.748, 2.313, 6.457], [9.697, 9.317, 10.786], [5.916, 0.698, 16.87], [6.001, 2.587, 19.091], [7.973, 2.579, 22.849], [6.276, 9.596, 19.269], [7.91, 6.135, 16.891], [2.214, 2.46, 17.533], [5.41, 7.783, 18.763], [8.93, 1.139, 16.647], [1.271, 9.018, 12.812], [2.723, 6.083, 22.842], [10.344, 7.803, 18.619], [10.415, 2.582, 22.791], [1.082, 5.93, 19.15], [7.975, 6.077, 22.844], [2.716, 9.582, 22.846], [10.369, 7.834, 20.835], [9.12, 7.83, 22.421], [1.206, 9.553, 19.176], [6.533, 9.578, 21.321], [3.502, 10.409, 15.718], [9.12, 0.828, 22.423], [9.365, 7.716, 16.84], [7.646, 4.325, 21.032], [1.582, 7.734, 17.454], [0.99, 0.781, 17.168], [3.867, 0.83, 22.422], [5.119, 0.829, 20.837], [7.648, 0.826, 21.035], [5.493, 9.311, 15.923], [5.12, 7.828, 20.834], [3.867, 7.831, 22.418], [3.869, 4.331, 22.423], [9.978, 1.001, 18.607], [6.483, 6.09, 19.203], [1.022, 2.588, 19.152], [1.283, 6.083, 21.315], [8.798, 9.664, 16.26], [6.351, 4.632, 16.972], [6.533, 6.077, 21.32], [7.647, 7.83, 21.033], [5.119, 4.329, 20.838], [10.37, 0.83, 20.836], [4.024, 6.276, 18.557], [10.416, 6.082, 22.788], [2.401, 5.802, 17.531], [3.222, 5.88, 15.628], [3.331, 0.957, 18.314], [2.397, 7.834, 21.027], [2.398, 0.833, 21.03], [3.561, 3.911, 17.824], [6.532, 2.576, 21.322], [5.31, 4.483, 18.645], [1.28, 9.583, 21.316], [8.967, 2.685, 18.852], [5.264, 0.756, 18.708], [10.411, 9.583, 22.791], [1.284, 2.582, 21.318], [2.722, 2.582, 22.847], [9.064, 6.087, 18.677], [7.218, 9.738, 15.118], [6.49, 7.864, 17.058], [3.109, 6.491, 13.132], [5.158, 9.578, 22.789], [9.12, 4.327, 22.419], [5.164, 2.578, 22.795], [5.166, 6.082, 22.794], [7.968, 9.579, 22.854], [2.398, 4.332, 21.032], [1.044, 4.205, 17.075], [10.045, 4.313, 18.613], [10.37, 4.328, 20.833], [2.297, 9.694, 17.451], [6.95, 2.58, 15.815], [2.055, 8.141, 15.026], [2.339, 2.345, 15.437], [3.793, 4.159, 13.68], [9.006, 4.446, 16.558], [1.258, 5.764, 11.864], [10.432, 3.327, 14.917], [2.749, 0.788, 13.358], [4.641, 8.003, 14.728], [4.74, 2.059, 14.597]]}, "notes_on_the_results": {"known_limit": "Where our DFT code holds a lanthanide's 4f shell in the core, it uses pslibrary's PAW files with an added f projector. That projector was set by agreement with VASP, so a repeat in VASP isn't wholly independent. "}, "run_times": ["melt and quench of 2 cells with the learned potential PET-MAD, 64 runs (154 atoms): 2,975 to 7,373 s each on 4 vCPUs (AMD EPYC, Intel Xeon).", "r²SCAN relaxation in our DFT code, 128 runs (154 atoms): 126 to 710 s each on 16 vCPUs (AMD EPYC, Intel Xeon).", "HSE06 single point in our DFT code, 4 runs (154 atoms): 412 to 942 s each on 16 vCPUs (AMD EPYC, Intel Xeon)."]}